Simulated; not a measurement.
{"formula": "Cu2AuGeS4", "space_group": "I-42m", "property": "Mössbauer parameters", "of": {"nucleus": "197Au"}, "method": {"name": "r²SCAN", "program": "dft", "known_error": "Those of linear gold(I) were 11 to 38% too small, and those of square-planar gold(III) up to 1.9 mm/s off, most of all where the measured one is near zero."}, "notes": ["Spin–orbit coupling is left out, which can move the gradients at and beside Au. In our tests it moved some heavy elements' by next to nothing, and Bi's in Bi₂Se₃ by over half.", "The line was fitted to shifts from −1.47 to +2.45 mm/s, so one outside that range may be further off."], "values": {"sites": {"Au": {"isomer_shift_mm_per_s": null, "quadrupole_splitting_mm_per_s": 0.86, "Vzz_1e21_V_per_m2": 8.14, "asymmetry": 0, "Vzz_axis": "along c"}}}, "structure": {"cell": {"a": 5.439, "c": 10.354}, "sites": [["Cu", "4d", 0, 0.5, 0.25], ["Au", "2a", 0, 0, 0], ["Ge", "2b", 0, 0, 0.5], ["S", "8i", 0.2328, 0.2328, 0.3683]], "relaxed_in": "r²SCAN", "starting_structure": "a calculated one from the Alexandria database"}, "ground_state": {"method": "r²SCAN", "program": "dft", "energy_above_hull_meV_per_atom": 66, "magnetic_order": "none"}, "notes_on_the_results": {"notes": ["The parameters are for atoms at rest. Velocities are for the γ ray of 77.3 keV. The splitting has the sign of eQVzz, for the ground level's tabulated quadrupole moment Q of +547 mb (Stone, IAEA, INDC(NDS)-0833, 2021).", "At Au the isomer shift comes out as −1.82 mm/s.", "By Löwdin's projections in the DFT code, Au's d orbitals hold 9.70 electrons, and dxy + dx²−y² − (dxz + dyz)/2 − dz² is −0.03, with z along the axis of Vzz. These counts move charge from anions to cations, so they compare only between sites with like neighbours, and to about 0.03 electron. A positive imbalance makes Vzz more positive, but uneven p orbitals, which aren't counted, often outweigh it.", "The isomer shift is against a source in Pt, from the density at the nucleus by a straight line that is fitted to the measured shifts of 12 sites. It misses those by nearly a fifth of their range, so the shift isn't given as a value."]}, "run_times": {"this_property": ["r²SCAN single point with electric field gradients (8 atoms, 15×15×15 k-mesh): 2.7 min on 4 vCPUs (Intel Xeon).", "r²SCAN single point with electric field gradients on a coarser k-mesh as a check (8 atoms, 1,152 k-points): 20 s on 4 vCPUs (Intel Xeon).", "r²SCAN single point (8 atoms, 600 k-points): 19 s on 4 vCPUs (AMD EPYC).", "Together these used 13 vCPU-minutes."]}}